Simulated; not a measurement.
{"material": "amorphous Al₅₃Ti₄₇ oxide", "family": "amorphous high-κ oxides", "design": {"base": "Al", "second": "Ti", "second_percent": 47, "third": null, "third_percent": 0, "fourth": null, "fourth_percent": 0, "nitrogen": 0}, "nominal_atomic_percent": {"Al": 19.38, "O": 63.44, "Ti": 17.18}, "method": "One cell of this glass, which learned potentials quenched from the melt and DFT then relaxed. One cell's values scatter about the glass's. Springs kept the hot anions from pairing. So fast a quench leaves more disorder than a real glass has, and the composition may really crystallise or unmix. VASP then calculated the cells in r²SCAN+rVV10 at one k-point, without spin. A cell counts as relaxed if no force is over 0.15 eV/Å. A learned potential proposes how the ions follow a strain or a field, and directions in which it slides are pinned. That can leave one cell's modulus a fifth too high. The moduli are Voigt's averages, an upper bound. Neighbours are counted within 1.32 times the cation's usual distance to its three nearest anions, and their means are over the cations. The mean bond length averages each kind of bond's median. The formation energy is from the elements' crystals and molecules, whose runs had their own cutoff and k-meshes, with no correction. The electrons' responses are plain r²SCAN's. The spectrum is of independent electrons on a finer mesh, with the empty bands raised by HSE06's shift. Tauc's line is fitted where α is 30,000 to 200,000 per cm, and no gap is given where it ends well below the cells' lowest transitions. The index is at 633 nm, from ε∞ in a finite field, with that spectrum's dispersion.", "check_against_measurements": {"summary": "Against measurements on dense films and bulk glasses of oxides and oxynitrides, this method's mean error, and its root-mean-square error in a change, were: density 1% low and 5% (45 cases); Young's modulus 18% low and 21% (29 cases); index 1% high and 3% (34 cases); dielectric constant κ 3% low and 37% (76 cases); Tauc gap 13% low and 23% (31 cases, and 1 with no value). Over amorphous materials of all sorts, they were 1% high and 2% for 50 bond lengths, and 1% high and 13% for 53 coordination numbers. No formation energy or thermal conductivity was compared.", "properties": {"density": {"bar": "met", "least_change_taken_as_resolved": "12%"}, "Young's modulus": {"bar": "missed, with an error in a change of 21% (23% among films), against a bar of 11% and 64% for predicting no change", "least_change_taken_as_resolved": "26%"}, "refractive index": {"bar": "missed, with an error in a change of 4.1% among films, against a bar of 3.5% and 19% for predicting no change", "least_change_taken_as_resolved": "7%"}, "dielectric constant κ": {"bar": "missed, with an error in a change of 37% (45% among films), against a bar of 15% and 90% for predicting no change", "least_change_taken_as_resolved": "57%"}, "Tauc gap": {"bar": "missed, with an error in a change of 23%, against a bar of 9% and 39% for predicting no change", "least_change_taken_as_resolved": "26%"}, "mean bond length": {"bar": "missed, with an error in a change of 2.7% among films, against a bar of 2% and 22% for predicting no change", "least_change_taken_as_resolved": "4%"}, "mean coordination number": {"bar": "missed, with an error in a change of 13% (15% among films), against a bar of 10% and 69% for predicting no change", "least_change_taken_as_resolved": "17%"}}}, "atoms_in_the_cell": {"Al": 20, "O": 64, "Ti": 17}, "density_g_per_cm3": 3.533, "youngs_modulus_gpa": 133.311, "mean_coordination": 5.054, "mean_bond_length_angstrom": 1.873, "formation_energy_ev_per_atom": -3.259, "static_dielectric_constant": 14.366, "refractive_index": 2.027, "tauc_gap_ev": 4.261, "bulk_modulus_gpa": 124.917, "shear_modulus_gpa": 50.415, "electronic_dielectric_constant": 3.939, "hse06_gap_between_levels_at_gamma_ev": 4.231, "failures": [], "structure_from_the_learned_potential": {"cubic_cell_side_angstrom": 10.384, "positions_angstrom": {"Al": [[0.903, 3.421, 9.757], [8.745, 5.024, 0.521], [8.936, 1.607, 5.497], [3.388, 7.306, 2.026], [8.701, 8.758, 8.144], [6.879, 8.74, 2.868], [6.989, 5.851, 8.728], [9.645, 1.12, 8.503], [3.756, 10.116, 3.186], [1.473, 2.573, 6.95], [7.293, 3.762, 3.385], [0.12, 9.07, 6.183], [6.925, 8.336, 0.098], [5.788, 0.946, 4.344], [5.887, 5.881, 1.39], [2.247, 0.943, 1.233], [9.245, 9.878, 0.867], [1.776, 4.35, 2.296], [3.383, 5.123, 10.192], [5.634, 8.676, 7.645]], "O": [[5.977, 2.495, 3.597], [8.439, 1.696, 7.315], [4.043, 0.852, 4.639], [4.211, 6.765, 3.465], [3.799, 8.98, 1.709], [9.262, 7.715, 6.756], [1.826, 4.64, 0.478], [0.694, 2.113, 8.519], [8.426, 3.871, 1.973], [1.82, 0.039, 2.773], [6.066, 1.616, 8.926], [2.36, 6.644, 6.387], [5.954, 4.514, 2.38], [1.117, 2.175, 0.769], [0.526, 3.252, 2.964], [0.589, 7.274, 8.765], [1.808, 8.978, 6.879], [9.84, 6.313, 1.148], [1.818, 4.005, 5.782], [9.91, 0.084, 5.072], [5.169, 7.806, 6.158], [7.204, 9.593, 7.706], [7.598, 7.878, 4.26], [5.653, 9.857, 3.384], [0.03, 2.559, 5.87], [9.177, 5.765, 3.821], [9.745, 8.617, 2.217], [5.037, 0.015, 6.922], [7.044, 5.475, 0.131], [0.379, 8.217, 4.451], [4.227, 6.237, 0.858], [6.374, 2.072, 1.113], [3.206, 8.921, 4.584], [3.971, 8.67, 8.368], [9.589, 0.766, 2.259], [2.974, 0.439, 10.068], [8.641, 8.496, 9.916], [5.767, 4.603, 8.286], [1.641, 7.302, 1.912], [2.236, 1.09, 6.481], [2.454, 7.962, 10.068], [8.789, 5.567, 8.931], [6.491, 7.511, 1.641], [4.369, 3.607, 10.343], [5.809, 2.735, 6.638], [9.702, 5.256, 6.091], [1.231, 5.478, 3.578], [6.373, 7.498, 8.938], [9.667, 3.586, 0.018], [4.39, 5.183, 5.854], [5.7, 9.656, 10.143], [3.854, 1.271, 2.021], [7.516, 9.739, 1.423], [7.178, 5.983, 6.885], [6.98, 4.971, 4.73], [3.232, 5.875, 8.605], [3.22, 3.196, 7.856], [0.952, 4.58, 8.237], [9.932, 9.937, 7.754], [8.732, 0.877, 10.057], [7.242, 0.825, 5.32], [8.659, 2.986, 4.357], [3.384, 3.857, 2.591], [0.537, 9.608, 0.26]], "Ti": [[10.379, 4.095, 4.753], [6.663, 1.036, 7.122], [2.399, 7.67, 8.109], [3.817, 9.333, 10.199], [0.193, 9.852, 3.404], [4.804, 2.936, 2.097], [3.84, 7.235, 5.139], [0.052, 6.86, 3.032], [10.122, 5.85, 7.801], [9.775, 2.551, 1.709], [0.648, 7.822, 0.31], [6.826, 0.817, 0.113], [6.04, 4.554, 6.256], [8.159, 6.509, 5.271], [2.887, 4.927, 6.922], [4.881, 3.049, 8.648], [3.344, 10.234, 6.099]]}}, "structure_relaxed_by_dft": {"cubic_cell_side_angstrom": 10.376, "positions_angstrom": {"Al": [[0.9, 3.41, 9.753], [8.725, 5.02, 0.508], [8.932, 1.599, 5.503], [3.374, 7.313, 2.022], [8.703, 8.733, 8.14], [6.882, 8.738, 2.867], [6.973, 5.844, 8.728], [9.656, 1.097, 8.501], [3.758, 10.117, 3.183], [1.485, 2.568, 6.952], [7.292, 3.766, 3.39], [0.121, 9.049, 6.173], [6.922, 8.342, 0.096], [5.789, 0.946, 4.345], [5.865, 5.893, 1.395], [2.259, 0.96, 1.253], [9.236, 9.88, 0.875], [1.772, 4.356, 2.301], [3.366, 5.131, 10.179], [5.634, 8.664, 7.635]], "O": [[5.991, 2.49, 3.59], [8.446, 1.676, 7.321], [4.044, 0.852, 4.648], [4.223, 6.755, 3.44], [3.788, 8.985, 1.703], [9.253, 7.699, 6.743], [1.815, 4.639, 0.482], [0.704, 2.1, 8.519], [8.421, 3.879, 1.975], [1.818, 0.041, 2.775], [6.069, 1.629, 8.924], [2.38, 6.639, 6.361], [5.952, 4.524, 2.39], [1.112, 2.177, 0.778], [0.526, 3.254, 2.968], [0.586, 7.255, 8.739], [1.815, 8.956, 6.86], [9.826, 6.306, 1.145], [1.805, 4.001, 5.761], [9.896, 0.074, 5.079], [5.165, 7.793, 6.151], [7.207, 9.578, 7.713], [7.596, 7.879, 4.258], [5.655, 9.856, 3.378], [0.038, 2.536, 5.878], [9.169, 5.761, 3.818], [9.711, 8.622, 2.228], [5.054, 0.01, 6.907], [7.016, 5.459, 0.137], [0.376, 8.219, 4.443], [4.212, 6.253, 0.845], [6.373, 2.091, 1.11], [3.216, 8.914, 4.566], [3.975, 8.669, 8.356], [9.577, 0.77, 2.258], [2.986, 0.456, 10.077], [8.645, 8.484, 9.914], [5.762, 4.592, 8.291], [1.628, 7.32, 1.898], [2.245, 1.083, 6.485], [2.445, 7.972, 10.043], [8.771, 5.558, 8.939], [6.484, 7.515, 1.637], [4.354, 3.617, 10.342], [5.814, 2.728, 6.634], [9.678, 5.238, 6.09], [1.222, 5.49, 3.566], [6.364, 7.496, 8.936], [9.656, 3.584, 0.018], [4.391, 5.16, 5.841], [5.698, 9.66, 10.128], [3.86, 1.283, 2.041], [7.506, 9.74, 1.416], [7.17, 5.968, 6.892], [6.979, 4.97, 4.733], [3.217, 5.87, 8.586], [3.212, 3.197, 7.847], [0.943, 4.562, 8.236], [9.94, 9.909, 7.752], [8.738, 0.872, 10.047], [7.241, 0.828, 5.322], [8.663, 2.99, 4.367], [3.38, 3.865, 2.59], [0.533, 9.598, 0.261]], "Ti": [[10.365, 4.07, 4.752], [6.668, 1.026, 7.124], [2.401, 7.658, 8.102], [3.818, 9.331, 10.187], [0.185, 9.844, 3.408], [4.809, 2.96, 2.103], [3.841, 7.227, 5.118], [0.034, 6.856, 3.008], [10.101, 5.824, 7.792], [9.759, 2.561, 1.709], [0.631, 7.817, 0.291], [6.83, 0.829, 0.116], [6.042, 4.54, 6.259], [8.15, 6.492, 5.264], [2.884, 4.919, 6.888], [4.875, 3.042, 8.658], [3.345, 10.214, 6.095]]}}, "run_times": ["melt and quench on the learned potential PET-MAD-S 1.6 (with VASP's single points, to correct its pressure), 6 runs (96 to 104 atoms): 3,215 to 8,626 s each on 4 vCPUs (AMD EPYC, Intel Xeon).", "r²SCAN+rVV10 relaxation in VASP, 6 runs (96 to 104 atoms): 420 to 1,462 s each on 16 vCPUs (AMD EPYC, Intel Xeon).", "r²SCAN response to a field in VASP, 4 runs (101 to 104 atoms): 1,082 to 2,287 s each on 16 vCPUs (AMD EPYC).", "r²SCAN+rVV10 force constants in VASP, 4 runs (101 to 104 atoms): 556 to 1,170 s each on 16 vCPUs (AMD EPYC).", "r²SCAN+rVV10 elastic constants in VASP, 6 runs (96 to 104 atoms): 766 to 1,223 s each on 16 vCPUs (AMD EPYC, Intel Xeon).", "HSE06 levels in VASP, 4 runs (101 to 104 atoms): 155 to 272 s each on 16 vCPUs (AMD EPYC, Intel Xeon).", "r²SCAN optical spectrum in VASP, 4 runs (101 to 104 atoms): 462 to 863 s each on 16 vCPUs (AMD EPYC, Intel Xeon)."]}